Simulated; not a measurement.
{"formula": "PtCu", "space_group": "R-3m", "property": "shifts of the vibrations at Γ with pressure", "method": {"name": "harmonic modes at Γ, from force constants by perturbation theory in r²SCAN, in cells with 2% less and more volume, with the shape and atoms relaxed", "program": "The DFT code, with our own scripts for the modes and their slopes", "known_error": "In our only test on a metal, Sb, the slope was nearly twice the measured one, while in 14 insulators without moments, half of 62 measured slopes, all under 10 cm⁻¹ per GPa, were met within 0.4."}, "notes": ["A Grüneisen parameter is −d ln ν/d ln V, and a slope is that times the frequency over the bulk modulus, both at zero pressure and 0 K.", "In our tests, two codes' Grüneisen parameters differed by up to 0.15 for lines above 170 cm⁻¹, and mostly by up to 0.4 for those from 90 to 150, and none under 90 was compared. For a line near 90 cm⁻¹ that pressure softens fast, they were −5.9 and −4.4.", "The k-points can move a metal's low modes far: in our tests a denser mesh raised one by half in one metal, and made a large imaginary one real in another.", "The values leave out spin–orbit coupling."], "caution": "Some of these results are doubtful; see the notes after them.", "values": {"highest_mode_slope_cm-1_per_GPa": 3.0, "highest_mode_gruneisen_parameter": 2.7, "least_gruneisen_parameter_of_modes_from_50_cm-1": 2.3, "modes": [{"frequency_cm-1": 113, "symmetry": "Eu", "allowed_in": "infrared", "gruneisen_parameter": 2.3, "slope_cm-1_per_GPa": 1.2, "kinetic_energy_and_motion": "Cu 75%, Pt 25%"}, {"frequency_cm-1": 240, "symmetry": "A2u", "allowed_in": "infrared", "gruneisen_parameter": 2.7, "slope_cm-1_per_GPa": 3.0, "kinetic_energy_and_motion": "Cu 75%, Pt 25%"}], "bulk_modulus_GPa": 217, "percent_change_of_axes_for_1_percent_of_volume": {"a": 0.31, "c": 0.37}}, "structure": {"cell": {"a": 2.72, "c": 12.748}, "sites": [["Pt", "3a", 0, 0, 0], ["Cu", "3b", 0, 0, 0.5]], "relaxed_in": "r²SCAN", "starting_structure": "a calculated one from the Materials Project"}, "ground_state": {"method": "r²SCAN", "program": "dft", "energy_above_hull_meV_per_atom": 0, "magnetic_order": "none"}, "notes_on_the_results": {"notes": ["If it's really a metal, free electrons largely hide the infrared lines.", "A separate calculation of its harmonic spectrum, by frozen waves, found no imaginary mode at its own wavevectors.", "The remaining notes are on the crystal's structure and ground state.", "Learned potentials relaxed some other structures of this formula and put them higher, and DFT didn't calculate them, so one may still be lower."]}, "run_times": {"this_property": ["r²SCAN relaxation in a fixed cell, 5 runs (2 atoms, 8,788 k-points, 1 step): 4 to 10 s each on 16 vCPUs, summing to 31 s.", "r²SCAN DFPT Γ-point phonons with their ground state, 3 runs (2 atoms, 8,788 k-points): 69 s to 2.7 min each on 16 vCPUs, summing to 5.0 min.", "Together these used 89 vCPU-minutes."]}}